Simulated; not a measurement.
{"formula": "Y3FeTe", "space_group": "P2_1/m", "property": "altermagnetism and spin splitting", "method": {"name": "r²SCAN+rVV10", "program": "dft", "known_error": "Its classing of a given order agreed with a second analysis for all 137 antiferromagnets in our tests, so it is as sure as the calculated order and structure."}, "notes": ["These values belong to the calculated collinear order, which may well not be the real one, and another order would have others.", "The values leave out spin–orbit coupling.", "The remaining notes are on the crystal's structure and ground state.", "r²SCAN+rVV10 can give a metal moments that are too large, or that the real one lacks, and can choose the wrong order."], "structure": {"cell": {"a": 8.335, "b": 3.938, "c": 8.43, "beta": 108.17}, "sites": [["Y", "2e", 0.0677, 0.25, 0.231], ["Y", "2e", 0.315, 0.25, 0.9268], ["Y", "2e", 0.6747, 0.25, 0.4107], ["Fe", "2e", 0.0629, 0.25, 0.577], ["Te", "2e", 0.6244, 0.25, 0.7677]], "relaxed_in": "r²SCAN+rVV10", "starting_structure": "a calculated one from the Alexandria database"}, "values": {"is_altermagnet": false, "largest_spin_moment_within_a_sphere_μB": 2.56}, "ground_state": {"method": "r²SCAN+rVV10", "program": "dft", "energy_above_hull_meV_per_atom": 48, "magnetic_order": "antiferromagnetic"}, "notes_on_the_results": {"notes": ["In the calculated order, spins are parallel out to 6.07 Å, and opposed in all of the Fe–Fe pairs at 7.78 Å and in none at 7.88 Å. The real crystal's pattern can be another.", "It isn't an altermagnet, since a translation takes one spin's atoms to the other's, which makes the two spins' bands the same at every k-point. None of the orders that were searched is one."]}}